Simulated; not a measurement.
{"formula": "Ba3MoO6", "space_group": "C2/m", "property": "phonon spectrum", "method": {"name": "harmonic phonons by finite displacements in r²SCAN", "program": "Our DFT code for the forces and phonopy 4.13 for the interpolation, with our own scripts for the force constants and sums", "known_error": "In our tests of r²SCAN, 11 of 136 crystals with a measured structure had an imaginary mode, and in 7 crystals whose lowest mode was at 20i to 73i cm⁻¹, VASP's lay within 9 cm⁻¹ of it."}, "notes": ["The force constants are from frozen waves at 6 distinct wavevectors, on a superlattice that is at least 12 Å across.", "The LO–TO splitting is from Born charges and ε∞ found by perturbation theory in our DFT code with r²SCAN.", "The zone's boundary is listed only where a wave doubles the cell.", "The dispersion's lines are in the reciprocal axes of the conventional cell, and run from Γ up to the wave that doubles the primitive cell. A point with * is interpolated, which is least sure for the lowest branches, and can make a real mode imaginary. At ζ = 0 the longitudinal modes have their shift for that direction.", "A negative frequency is an imaginary one.", "Wavevectors q are in the reciprocal axes of the conventional cell.", "The remaining notes are on the crystal's structure and ground state.", "The gap in r²SCAN is typically 20 to 30% too narrow, by our tests."], "caution": "Some of these results are doubtful; see the notes after them.", "values": {"has_imaginary_modes": true, "most_imaginary_frequency_cm-1": -42, "most_imaginary_at": "q = (0, 0, 1/2)", "highest_frequency_cm-1": 760, "optical_frequencies_at_gamma_cm-1": [68, 71, 99, 104, 107, 108, 113, 113, 124, 144, 159, 167, 217, 218, 259, 302, 317, 328, 393, 396, 416, 469, 480, 502, 506, 513, 760], "frequencies_at_zone_boundary_cm-1": {"q = (0, 0, 1/2)": [-42, 36, 46, 62, 75, 77, 91, 105, 123, 125, 129, 142, 158, 164, 175, 177, 233, 245, 311, 322, 384, 389, 415, 425, 497, 499, 512, 521, 659, 755], "q = (1, 0, 0)": [-34, 19, 44, 66, 79, 86, 87, 92, 101, 102, 124, 144, 163, 166, 182, 192, 229, 251, 327, 348, 378, 397, 406, 447, 484, 487, 508, 560, 595, 758], "q = (1/2, 1/2, 0)": [-30, 50, 52, 66, 70, 85, 101, 116, 121, 128, 148, 151, 153, 166, 183, 203, 237, 259, 330, 338, 382, 390, 402, 422, 487, 493, 513, 516, 668, 753], "q = (1, 0, 1/2)": [20, 36, 49, 62, 62, 78, 85, 101, 121, 134, 148, 154, 159, 163, 173, 182, 237, 246, 316, 338, 385, 403, 411, 429, 491, 502, 502, 508, 668, 754], "q = (1/2, 1/2, 1/2)": [42, 49, 64, 71, 77, 82, 87, 94, 101, 108, 130, 145, 164, 173, 188, 197, 227, 234, 332, 345, 380, 396, 401, 426, 480, 486, 523, 532, 610, 756]}, "dispersion_cm-1": {"(ζ, 0, 0)": {"ζ = 0": [0, 0, 0, 68, 71, 99, 104, 107, 108, 113, 122, 144, 156, 167, 185, 217, 218, 259, 302, 327, 393, 393, 396, 416, 480, 501, 506, 513, 660, 760], "ζ = 1/2*": [-34, 39, 52, 71, 74, 87, 98, 98, 104, 116, 119, 142, 161, 162, 175, 191, 237, 250, 313, 335, 388, 396, 404, 429, 482, 496, 511, 515, 645, 758], "ζ = 2/3*": [-37, 40, 46, 68, 76, 84, 94, 97, 104, 111, 122, 143, 156, 164, 179, 189, 241, 244, 320, 342, 383, 398, 403, 438, 484, 491, 510, 528, 630, 758], "ζ = 1": [-34, 19, 44, 66, 79, 86, 87, 92, 101, 102, 124, 144, 163, 166, 182, 192, 229, 251, 327, 348, 378, 397, 406, 447, 484, 487, 508, 560, 595, 758]}, "(0, ζ, 0)": {"ζ = 0": [0, 0, 0, 71, 95, 99, 104, 107, 113, 113, 124, 129, 144, 159, 201, 217, 219, 259, 317, 328, 369, 393, 396, 416, 469, 502, 506, 513, 667, 760], "ζ = 1/2*": [31, 36, 47, 61, 80, 96, 98, 100, 118, 138, 150, 152, 157, 163, 185, 202, 236, 259, 330, 345, 360, 399, 408, 421, 475, 502, 503, 536, 657, 755], "ζ = 1": [-34, 19, 44, 66, 79, 86, 87, 92, 101, 102, 124, 144, 163, 166, 182, 192, 229, 251, 327, 348, 378, 397, 406, 447, 484, 487, 508, 560, 595, 758]}, "(0, 0, ζ)": {"ζ = 0": [0, 0, 0, 68, 71, 99, 104, 108, 108, 113, 116, 124, 144, 167, 199, 217, 218, 259, 302, 318, 393, 396, 401, 416, 480, 487, 506, 513, 668, 760], "ζ = 1/4*": [-21, 38, 58, 66, 81, 86, 92, 98, 116, 121, 123, 123, 140, 174, 185, 199, 227, 252, 305, 319, 389, 393, 407, 423, 479, 497, 514, 515, 665, 758], "ζ = 1/2": [-42, 36, 46, 62, 75, 77, 91, 105, 123, 125, 129, 142, 158, 164, 175, 177, 233, 245, 311, 322, 384, 389, 415, 425, 497, 499, 512, 521, 659, 755]}}, "density_of_states": {"bin_width_cm-1": 40, "percent_of_modes": [3, 12, 14, 12, 10, 5, 3, 1, 6, 6, 7, 1, 10, 2, 0, 1, 2, 0, 3], "percent_imaginary": 1.4}, "mean_frequency_cm-1": null, "zero_point_energy_meV_per_atom": null, "vibrational_entropy_J_per_K_mol_atoms": null, "isochoric_heat_capacity_J_per_K_mol_atoms": null}, "structure": {"cell": {"a": 10.503, "b": 6.09, "c": 6.315, "beta": 123.38}, "sites": [["Ba", "2a", 0, 0, 0], ["Ba", "4i", 0.243, 0, 0.7273], ["Mo", "2d", 0, 0.5, 0.5], ["O", "4i", 0.2956, 0, 0.1995], ["O", "8j", 0.0588, 0.277, 0.3523]], "relaxed_in": "r²SCAN", "starting_structure": "a calculated one from the Alexandria database"}, "ground_state": {"method": "r²SCAN", "program": "our DFT code", "energy_above_hull_meV_per_atom": 26, "magnetic_order": "none"}, "notes_on_the_results": {"notes": ["There are imaginary modes at 3 of the 6 wavevectors that were calculated. The lowest calculated mode is 42i cm⁻¹ at q = (0, 0, 1/2). It has 51% of its kinetic energy on O and 49% on Ba. O moves furthest. So the crystal would distort at 0 K, unless zero-point motion prevents it. Heat can make such a structure stable, which harmonic phonons can't show.", "The optical frequencies at Γ are without the shift of the longitudinal modes, which takes none above the highest.", "The sums over the modes don't count as values, since they need every mode to be real. With every imaginary mode, which is 1.4% of all, taken as a real one of the same size, the sums over the zone give a mean frequency of 264 cm⁻¹, a zero-point energy of 49.1 meV per atom, and at 298 K an entropy of 29.4 and a heat capacity of 21.0 J/(K·mol of atoms). The lowest gap in the spectrum runs from 260 to 302 cm⁻¹."]}, "run_times": {"this_property": ["Our DFT code, r²SCAN single point (10 atoms, 192 k-points): 24 s on 4 vCPUs (AMD EPYC).", "Our DFT code, r²SCAN single point, 86 runs: from 7 s (10 atoms, 192 k-points) to 21 s (20 atoms, 96 k-points) on 16 vCPUs (AMD EPYC), summing to 21 min.", "Our DFT code, r²SCAN DFPT permittivity and Born charges with their ground state (10 atoms, 96 k-points, further k-points of its own for the field's response): 12 s on 16 vCPUs (AMD EPYC).", "phonopy, phonon spectrum and thermal properties from given force constants (10 atoms): 3 s on 4 vCPUs (AMD EPYC).", "phonopy, phonon density of states from given force constants (10 atoms): 2 s on 4 vCPUs (AMD EPYC).", "phonopy, phonon dispersion from given force constants (10 atoms): 2 s on 4 vCPUs (AMD EPYC).", "Together these used 5.8 vCPU-hours."]}}